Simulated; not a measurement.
{"formula": "Na2NpO4", "space_group": "Pbam", "property": "magnetic ground state among collinear orders", "method": {"name": "r²SCAN+U (U = 1 eV on Np)", "program": "dft", "known_error": "Our tests don't give its error for the magnetic order of a compound of Np or Pu, and it can choose the wrong order, or give one to a crystal that really has none."}, "notes": ["The moments are spins alone, and a site's is that within a sphere whose radius is about 0.4 of its atom's shortest bond.", "A label such as O2 counts that element's sites, in the structure's order.", "The values with spin–orbit coupling rest on a further run, with no atom moved and the spins started along c. All the others leave it out. A small change in an actinide's spin doesn't show that the coupling matters little.", "The moments on neptunium are the spins alone, without the orbital moment, which opposes the spin and is usually as large or larger. The real moments on neptunium, and their order, may be quite different, or they may vanish.", "With spin–orbit coupling a gap in r²SCAN+U is usually too narrow, so it needn't be nearer the real one than the gap without."], "caution": "Some of these results are doubtful; see the notes after them.", "values": {"magnetic_order": "antiferromagnetic", "kind_of_order_is_decided_in_this_method": true, "net_moment_μB_per_formula_unit": 0.0, "site_moments_μB": {"Np": [0.92, -0.92], "O2": [0.05, -0.05]}, "with_spin_orbit": {"sizes_of_spin_moments_μB": {"Np": 0.85}}, "without_it_on_the_same_k_points": {"sizes_of_spin_moments_μB": {"Np": 0.92}}, "list_of_orders": [{"order": "the ground state's order (spins opposed in all of the Np–Np pairs at 3.48 Å, none at 5.59 Å and none at 5.70 Å)", "energy_meV_per_magnetic_atom": -4.9}, {"order": "spins opposed in all of the Np–Np pairs at 3.48 Å, half at 5.59 Å and all at 5.70 Å", "energy_meV_per_magnetic_atom": -4.6}, {"order": "spins opposed in all of the Np–Np pairs at 3.48 Å, half at 5.59 Å and none at 5.70 Å", "energy_meV_per_magnetic_atom": -4.5}, {"order": "spins opposed in all of the Np–Np pairs at 3.48 Å, all at 5.59 Å and none at 5.70 Å", "energy_meV_per_magnetic_atom": -4.0}, {"order": "parallel spins", "energy_meV_per_magnetic_atom": 0}]}, "structure": {"cell": {"a": 5.697, "b": 9.621, "c": 3.476}, "sites": [["Na", "4g", 0.062, 0.3172, 0], ["Np", "2b", 0, 0, 0.5], ["O", "4g", 0.2126, 0.0541, 0], ["O", "4h", 0.1393, 0.8217, 0.5]], "relaxed_in": "r²SCAN+U (U = 1 eV on Np)", "starting_structure": "a calculated one from the Open Quantum Materials Database"}, "ground_state": {"method": "r²SCAN+U", "program": "dft", "energy_above_hull_meV_per_atom": 0}, "notes_on_the_results": {"notes": ["By their coarse meshes of k-points, the list's energies can be several meV off.", "Spins are opposed in all of the Np–Np pairs at 3.48 Å. The spins form alternating (001) layers, 3.5 Å apart.", "This is the lowest state found from nine collinear starts. The list's distances and energies, per Np, are from rougher runs with fewer k-points, on the structure relaxed from parallel spins. With the full k-points, and relaxed only where that promised a gain, this state lies 4.9 meV per Np below parallel spins. Relaxing this order promised next to no gain, so its structure is the one to which the parallel start relaxed. The list leaves out further states, from +0.2 up.", "The electrons with a U may settle in several states, and this is the lowest that a search found in this cell."]}}